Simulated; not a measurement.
{"formula": "Fe3Si4", "space_group": "C2/m", "property": "surface energy and work function", "of": {"face": "(0 1 0)", "termination": "Fe3Si4, with Fe3Si4 at 1.82 Å beneath it as cut"}, "method": {"name": "r²SCAN on a slab", "program": "dft", "known_error": "In our r²SCAN tests on four faces of Fe and Ni, work functions were 0.25 to 1.0 eV too low, and Fe's mean surface energy matched measurement; other magnets' are untested."}, "notes": ["The slab was started in the crystal's magnetic order, and no other was tried at the face.", "The surface stress is rough: in our test on one face of a metal, it went from 0.8 to 1.9 N/m with the mesh and the thickness.", "The moments are sizes, for each element's outermost atoms, however deep those lie. Each is within a sphere whose radius is about 0.4 of its atom's shortest bond, so a change in that bond at the face changes the value by that alone.", "The cut breaks 23.7 Fe–Si (2.39 to 2.45 Å), 4.0 Fe–Fe (2.36 Å) and 4.0 Si–Si (2.61 Å) bonds per nm², for the two new faces together.", "The slab is bare and stoichiometric. A learned potential (PET-OMat) chose its cut and starting positions, from which r²SCAN relaxed it. A reconstruction may have been missed, and no other thickness was tried.", "The remaining notes are on the crystal's structure and ground state.", "r²SCAN puts the magnetic metals Cr, Fe and Co too low in energy beside many of their compounds, so one that has been made can seem unstable, most of all where that element is among its competing phases.", "r²SCAN can give a metal moments that are too large, or that the real one lacks, and can choose the wrong order."], "structure": {"cell": {"a": 11.083, "b": 3.631, "c": 4.749, "beta": 105.84}, "sites": [["Fe", "2a", 0, 0, 0], ["Fe", "4i", 0.2102, 0, 0.3431], ["Si", "4i", 0.1808, 0, 0.8339], ["Si", "4i", 0.4367, 0, 0.6649]], "relaxed_in": "r²SCAN", "starting_structure": "a guess, made by putting other elements into a known structure and scaling its cell", "slab": {"atoms": 84, "thickness_A": 10.9, "surface_cell": {"a": 9.5, "b": 11.08, "gamma": 105.8}}}, "values": {"surface_energy_J_per_m2": 1.85, "work_function_eV": 4.61, "tensile_surface_stress_averaged_over_directions_N_per_m": 1.6, "outer_atoms_move_out_from_slab_middle_A": {"Fe": {"least": -0.08, "greatest": 0.09}, "Si": -0.05}, "moment_within_spheres_of_topmost_atoms_μB": {"Fe": 2.46}, "their_moment_within_spheres_in_the_crystal_μB": {"Fe": 1.98}}, "ground_state": {"method": "r²SCAN", "program": "dft", "energy_above_hull_meV_per_atom": 200, "magnetic_order": "antiferromagnetic"}, "run_times": {"this_property": ["The learned potential PET-OMat, first guess at the structure, which DFT may not use (14 atoms): 11 s on 4 vCPUs (AMD EPYC).", "The learned potential PET-OMat, screening and relaxations of candidate slabs, 3 runs (at most 96 atoms): from 31 s (1 face) to 4.4 min (16 faces) on 16 vCPUs (Intel Xeon), summing to 6.0 min.", "r²SCAN relaxation in a fixed cell, 3 runs (spin-polarised, cell with vacuum): from 43 s (28 atoms, 40 k-points, 5 steps) to 2.2 min (28 atoms, 60 k-points, 7 steps) on 16 vCPUs (AMD EPYC), summing to 5.2 min.", "r²SCAN single point, 6 runs (spin-polarised): from 41 s (14 atoms, 1,080 k-points) to 2.6 min (28 atoms, 135 k-points, cell with vacuum) on 16 vCPUs (AMD EPYC), summing to 7.8 min.", "Together these used 5.1 vCPU-hours.", "These runs were for 3 cuts of its faces together."]}}